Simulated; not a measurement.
{"formula": "Y3Mg3IrCuAl", "space_group": "P-6", "property": "Mössbauer parameters", "of": {"nucleus": "193Ir"}, "method": {"name": "r²SCAN", "program": "dft", "known_error": "These runs use's own PAW data, which differ from the ground state's."}, "notes": ["Spin–orbit coupling is left out, which can move the gradients at and beside Ir. In our tests it moved some heavy elements' by next to nothing, and Bi's in Bi₂Se₃ by over half."], "values": {"sites": {"Ir": {"isomer_shift_mm_per_s": 2.26, "quadrupole_splitting_mm_per_s": 4.57, "Vzz_1e21_V_per_m2": 29.6, "asymmetry": 0, "Vzz_axis": "along c"}}}, "structure": {"cell": {"a": 7.741, "c": 3.821}, "sites": [["Y", "3j", 0.3035, 0.064, 0], ["Mg", "3k", 0.0862, 0.6604, 0.5], ["Ir", "1b", 0, 0, 0.5], ["Cu", "1c", "1/3", "2/3", 0], ["Al", "1f", "2/3", "1/3", 0.5]], "relaxed_in": "r²SCAN", "starting_structure": "a calculated one from the Open Quantum Materials Database"}, "ground_state": {"method": "r²SCAN", "program": "dft", "energy_above_hull_meV_per_atom": 15, "magnetic_order": "none"}, "notes_on_the_results": {"notes": ["The parameters are for atoms at rest. Velocities are for the γ ray of 73 keV. The splitting has the sign of eQVzz, for the ground level's tabulated quadrupole moment Q of +751 mb (Stone, IAEA, INDC(NDS)-0833, 2021).", "By Löwdin's projections in the DFT code, Ir's d orbitals hold 8.25 electrons, and dxy + dx²−y² − (dxz + dyz)/2 − dz² is +0.04, with z along the axis of Vzz. These counts move charge from anions to cations, so they compare only between sites with like neighbours, and to about 0.03 electron. A positive imbalance makes Vzz more positive, but uneven p orbitals, which aren't counted, often outweigh it.", "The isomer shift is against Ir metal, from the density at the nucleus by a straight line that is fitted to the measured shifts of 7 sites. So few sites make the known error itself unsure, and five of them are complex ions, which we calculated in salts of our own choice."]}, "run_times": {"this_property": ["r²SCAN single point with electric field gradients (9 atoms, 2,268 k-points): 3.6 min on 4 vCPUs (Intel Xeon).", "r²SCAN single point with electric field gradients on a coarser k-mesh as a check (9 atoms, 1,275 k-points): 57 s on 4 vCPUs (Intel Xeon).", "r²SCAN single point (9 atoms, 637 k-points): 23 s on 4 vCPUs (AMD EPYC).", "Together these used 20 vCPU-minutes."]}}